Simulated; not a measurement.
{"material": "amorphous SiO₂/largely crystalline HfO₂ with an oxide layer of 75% V and 25% Be", "family": "dipole layers between amorphous silica and largely crystalline hafnia", "design": {"dopant": "Be", "codopant": "V", "share": 75}, "added_cations_1e14_per_cm2": {"Be": 1.81, "V": 5.44}, "method": "Learned potentials made this structure. NEP89 quenched the two films, and PET-MAD relaxed them, and then, with every mass set to 25 u, melted the middle of the stack at 5000 K, held it at 3200 K for 4.5 ps, cooled it to 1400 K in 9 ps and then to 100 K, and relaxed it. r²SCAN at 500 eV (PAW, Γ point, dipole correction) then relaxed it for up to 12 steps, towards 0.12 eV/Å. Atoms tagged 0 stayed where the potentials put them, and those tagged 2 moved as one body. The undoped stacks' and crystalline oxides' values were calculated beforehand in the DFT code, with the same PAW files. A threshold shift is the vacuum step of a blank, which is the same stack with a layer of HfO₂, less this stack's.", "check_against_measurements": "This method missed its check: for six elements, differences between mean shifts were 0.32 V off, where 0.25 was allowed and predicting no change gives 0.44. That supports a large change's direction, and not its size. The other quantities are unchecked. No measured shift was compared for Be. No measured shift was compared for V.", "limits": "There is no silicon channel, gate metal or fixed charge, and the layer was put at the interface by hand. The potentials have no explicit long-range electrostatics. PET-MAD's energies favour large dipoles more than r²SCAN's do, so it probably exaggerates differences between layers. The slab's free faces can set its gap. The melt's height is fixed by an assumed volume for each oxide, which the added thickness mostly repeats.", "note": "This is one small glass. Its step scatters from glass to glass by 0.6 to 1.2 V, depending on the layer, so only the mean of many is a prediction. A state's shares are as the DFT code divides it among the atoms, and another division would give other shares.", "zero_of_the_shifts": "The blank only adds HfO₂ to HfO₂, which should shift nothing, yet its vacuum step lies 0.26 ± 0.05 V from that of the stack with no layer, for an unknown cause. So the zero of these shifts is unsure by about that much, and those from the blank were mostly more negative than the measured ones.", "threshold_shift_of_all_cells_V": {"mean": 0.0, "standard_error": 0.072, "cells": 127, "mean_from_the_stack_with_no_layer": 0.265}, "r2SCAN": {"vacuum_step_hafnia_less_silica_eV": -0.828, "slab_gap_eV": 1.468, "highest_filled_state_shares": {"O": 0.95, "Si": 0.0, "Hf": 0.05, "Be": 0.0, "V": 0.0}, "lowest_empty_state_shares": {"O": 0.26, "Si": 0.0, "Hf": 0.02, "Be": 0.01, "V": 0.71}, "threshold_shift_V": -0.448, "largest_force_left_eV_per_angstrom": 0.105, "dopants": {"Be": {"effective_coordination_number": 3.44, "oxygen_bond_angstrom": 1.592, "share_of_its_oxygens_on_Si": 0.14, "share_of_its_oxygens_on_Hf": 0.57}, "V": {"effective_coordination_number": 3.81, "oxygen_bond_angstrom": 1.722, "share_of_its_oxygens_on_Si": 0.14, "share_of_its_oxygens_on_Hf": 0.64}}, "Si_O_Si_bridges": 44, "oxygens_on_one_Si": 8, "O_O_bonds": 0}, "structure_from_the_learned_potentials": {"cell_angstrom": [10.5, 10.5, 30.0], "elements": "O O O O O O Si O Si Si Si O O O O O Si Si Si O O O O O O Si Si Si O O O Si O O O O Si O O O O Si O O O O Si Si O O Si Si O O Si O O O O O Si Si Si Si O O O Si O O O Si O O Hf O O Hf Hf Hf O O O Hf O O O O Hf O O O Hf O O Hf O O O O Hf O Hf O O Hf O O O O O O Hf Hf Hf O Hf Hf O O O Hf Hf O Hf O O O Hf O Hf O O O O O O O O Hf Hf O O Hf O Be V O V O O V O O O O O O O O V O V O O O O V Be", "tags": "0100011001001011101011011001110111101000011011110111000011000001101010102222111211211221221221212221112212222111221111111222111212112121212222111111111111111111111111111", "positions_angstrom": [[2.609, 7.785, 8.527], [7.407, 5.218, 11.365], [5.663, 5.964, 8.744], [4.306, 8.141, 6.579], [8.296, 1.01, 6.415], [7.117, 7.829, 12.19], [9.05, 2.251, 11.401], [8.242, 5.737, 7.739], [5.286, 4.387, 8.678], [9.12, 3.127, 14.311], [10.488, 8.053, 6.693], [6.395, 3.799, 7.668], [3.001, 2.877, 11.999], [2.153, 3.563, 5.959], [5.446, 3.836, 10.186], [1.034, 9.636, 9.918], [2.32, 4.311, 11.742], [8.825, 5.439, 6.252], [1.264, 8.119, 9.373], [3.838, 4.085, 8.016], [4.648, 1.22, 10.494], [3.268, 5.635, 11.812], [0.274, 1.742, 6.248], [7.456, 2.58, 11.349], [5.145, 9.339, 12.889], [6.728, 1.001, 6.746], [0.624, 3.317, 6.493], [3.662, 9.183, 12.319], [7.962, 7.142, 9.843], [9.584, 0.774, 10.965], [6.477, 1.127, 8.373], [5.651, 0.285, 9.564], [5.942, 7.316, 20.24], [6.569, 10.013, 10.68], [5.723, 4.048, 12.831], [6.797, 8.0, 7.763], [0.681, 3.268, 9.58], [1.538, 8.068, 6.175], [9.853, 0.628, 8.443], [2.889, 5.972, 6.503], [6.051, 10.086, 6.322], [2.755, 7.155, 11.577], [1.251, 1.752, 9.77], [4.785, 4.361, 5.599], [2.979, 0.146, 12.16], [1.681, 4.31, 10.274], [3.896, 1.493, 11.947], [0.197, 0.505, 9.804], [9.567, 6.902, 5.955], [9.752, 3.316, 10.364], [6.631, 9.407, 12.207], [7.936, 6.725, 11.38], [9.976, 4.324, 5.923], [4.895, 9.647, 8.643], [7.15, 6.618, 8.556], [6.222, 2.207, 5.762], [1.089, 4.725, 12.798], [1.38, 7.178, 10.705], [7.487, 4.775, 5.49], [0.604, 3.731, 8.047], [3.409, 4.463, 6.482], [5.507, 8.925, 7.325], [6.265, 3.812, 6.048], [6.487, 3.902, 11.434], [3.793, 8.252, 10.94], [0.049, 7.833, 8.344], [9.589, 2.482, 12.907], [2.859, 7.511, 6.943], [9.461, 6.621, 12.024], [9.984, 9.557, 6.344], [7.585, 10.22, 13.172], [9.77, 0.587, 6.836], [8.884, 3.519, 22.496], [1.891, 8.77, 22.503], [7.134, 10.184, 22.982], [3.634, 1.124, 24.51], [0.202, 4.747, 20.916], [5.896, 2.417, 20.624], [0.823, 3.612, 16.996], [5.386, 2.271, 24.084], [7.338, 3.759, 17.31], [3.537, 9.781, 20.956], [3.64, 8.816, 24.462], [1.882, 3.7, 20.424], [3.611, 8.13, 19.139], [1.887, 6.048, 22.694], [7.137, 6.375, 24.506], [0.202, 9.875, 20.813], [7.136, 4.934, 22.98], [1.887, 3.521, 22.499], [7.493, 6.924, 17.241], [5.389, 3.517, 22.498], [3.635, 10.183, 22.985], [9.249, 0.159, 18.952], [8.886, 8.768, 22.5], [3.048, 8.849, 17.287], [0.137, 6.375, 24.508], [5.384, 0.797, 22.696], [7.136, 1.126, 24.506], [8.707, 5.133, 19.176], [9.346, 6.669, 18.262], [4.038, 10.468, 17.108], [8.885, 2.272, 24.081], [3.637, 3.566, 24.456], [1.71, 9.82, 18.611], [1.888, 7.52, 24.086], [1.886, 0.798, 22.695], [0.135, 1.126, 24.508], [3.638, 6.373, 24.506], [9.921, 8.2, 16.838], [8.801, 8.147, 19.619], [4.678, 7.601, 16.192], [0.136, 10.185, 22.984], [3.636, 4.934, 22.98], [9.158, 3.521, 20.214], [7.166, 9.064, 15.58], [5.282, 5.57, 19.984], [1.899, 8.628, 20.253], [0.265, 2.223, 20.647], [1.959, 4.545, 18.606], [10.104, 2.816, 18.352], [5.387, 7.52, 24.082], [1.886, 2.271, 24.084], [0.135, 8.816, 24.459], [5.3, 9.192, 20.128], [0.182, 5.565, 17.211], [7.205, 9.967, 20.835], [8.886, 0.795, 22.694], [0.679, 1.119, 19.045], [5.384, 8.769, 22.497], [5.695, 2.936, 14.439], [7.711, 2.117, 20.346], [5.387, 6.046, 22.691], [1.882, 1.898, 17.406], [7.134, 8.817, 24.456], [6.736, 4.527, 20.797], [7.136, 3.568, 24.458], [4.835, 1.602, 13.264], [0.133, 3.568, 24.455], [0.136, 4.936, 22.981], [8.887, 7.52, 24.085], [8.887, 6.047, 22.694], [0.282, 6.912, 14.405], [3.878, 1.607, 18.129], [5.449, 4.732, 15.639], [8.1, 9.682, 14.47], [6.403, 8.138, 16.762], [4.829, 5.507, 17.929], [10.27, 5.769, 13.283], [2.861, 4.62, 15.938], [7.614, 2.664, 14.645], [0.154, 8.488, 15.405], [2.542, 6.739, 17.191], [2.66, 8.035, 12.994], [5.071, 2.415, 16.51], [1.714, 9.07, 15.74], [5.12, 3.328, 18.962], [10.252, 3.011, 15.418], [9.666, 9.58, 14.613], [6.11, 9.05, 18.128], [8.896, 9.652, 20.248], [5.159, 0.83, 19.575], [3.831, 5.86, 16.484], [9.066, 4.8, 13.992], [3.611, 4.872, 20.87], [0.88, 7.12, 19.26], [2.622, 1.93, 19.771], [5.775, 3.909, 17.227], [1.431, 6.01, 18.225]]}, "structure_after_r2SCAN": {"cell_angstrom": [10.5, 10.5, 30.0], "elements": "O O O O O O Si O Si Si Si O O O O O Si Si Si O O O O O O Si Si Si O O O Si O O O O Si O O O O Si O O O O Si Si O O Si Si O O Si O O O O O Si Si Si Si O O O Si O O O Si O O Hf O O Hf Hf Hf O O O Hf O O O O Hf O O O Hf O O Hf O O O O Hf O Hf O O Hf O O O O O O Hf Hf Hf O Hf Hf O O O Hf Hf O Hf O O O Hf O Hf O O O O O O O O Hf Hf O O Hf O Be V O V O O V O O O O O O O O V O V O O O O V Be", "tags": "0100011001001011101011011001110111101000011011110111000011000001101010102222111211211221221221212221112212222111221111111222111212112121212222111111111111111111111111111", "positions_angstrom": [[2.609, 7.785, 8.527], [7.435, 5.168, 11.327], [5.663, 5.964, 8.744], [4.306, 8.141, 6.579], [8.296, 1.01, 6.415], [7.137, 7.763, 12.173], [9.095, 2.217, 11.346], [8.242, 5.737, 7.739], [5.286, 4.387, 8.678], [9.296, 2.977, 14.268], [10.488, 8.053, 6.693], [6.395, 3.799, 7.668], [3.057, 2.83, 12.004], [2.153, 3.563, 5.959], [5.462, 3.813, 10.177], [1.055, 9.611, 9.913], [2.396, 4.265, 11.712], [8.825, 5.439, 6.252], [1.268, 8.096, 9.375], [3.838, 4.085, 8.016], [4.668, 1.194, 10.466], [3.331, 5.596, 11.772], [0.274, 1.742, 6.248], [7.502, 2.533, 11.306], [5.201, 9.291, 12.888], [6.728, 1.001, 6.746], [0.624, 3.317, 6.493], [3.724, 9.133, 12.302], [7.982, 7.125, 9.837], [9.609, 0.73, 10.937], [6.477, 1.127, 8.373], [5.678, 0.262, 9.562], [6.233, 6.835, 20.091], [6.593, 9.986, 10.681], [5.81, 3.951, 12.836], [6.797, 8.0, 7.763], [0.724, 3.236, 9.562], [1.538, 8.068, 6.175], [9.853, 0.628, 8.443], [2.889, 5.972, 6.503], [6.051, 10.086, 6.322], [2.813, 7.118, 11.547], [1.285, 1.715, 9.739], [4.785, 4.361, 5.599], [3.026, 0.087, 12.138], [1.755, 4.252, 10.248], [3.938, 1.435, 11.926], [0.222, 0.477, 9.784], [9.567, 6.902, 5.955], [9.783, 3.285, 10.308], [6.688, 9.353, 12.202], [7.964, 6.669, 11.365], [9.976, 4.324, 5.923], [4.895, 9.647, 8.643], [7.15, 6.618, 8.556], [6.222, 2.207, 5.762], [1.156, 4.666, 12.758], [1.423, 7.144, 10.693], [7.487, 4.775, 5.49], [0.604, 3.731, 8.047], [3.409, 4.463, 6.482], [5.507, 8.925, 7.325], [6.265, 3.812, 6.048], [6.525, 3.85, 11.414], [3.868, 8.203, 10.92], [0.049, 7.833, 8.344], [9.721, 2.457, 12.806], [2.859, 7.511, 6.943], [9.483, 6.529, 12.018], [9.984, 9.557, 6.344], [7.697, 10.119, 13.155], [9.77, 0.587, 6.836], [9.209, 2.969, 22.39], [2.216, 8.22, 22.397], [7.459, 9.634, 22.876], [3.959, 0.574, 24.404], [0.509, 4.273, 20.805], [6.263, 1.865, 20.523], [1.149, 3.259, 16.872], [5.711, 1.721, 23.978], [7.643, 3.396, 17.3], [3.861, 9.307, 20.853], [3.965, 8.265, 24.356], [2.186, 3.262, 20.305], [3.912, 7.756, 18.988], [2.212, 5.498, 22.588], [7.462, 5.825, 24.4], [0.502, 9.374, 20.723], [7.461, 4.384, 22.874], [2.212, 2.97, 22.393], [7.837, 6.55, 17.051], [5.714, 2.967, 22.391], [3.96, 9.633, 22.879], [9.585, -0.289, 18.838], [9.211, 8.218, 22.394], [3.316, 8.481, 17.171], [0.462, 5.824, 24.402], [5.71, 0.247, 22.59], [7.461, 0.575, 24.4], [9.054, 4.772, 19.06], [9.67, 6.291, 18.118], [4.377, 10.059, 16.962], [9.21, 1.722, 23.975], [3.962, 3.016, 24.35], [2.022, 9.442, 18.499], [2.213, 6.969, 23.98], [2.212, 0.248, 22.589], [0.46, 0.576, 24.402], [3.963, 5.823, 24.4], [10.183, 7.963, 16.779], [9.118, 7.718, 19.516], [5.014, 7.178, 16.112], [0.461, 9.635, 22.878], [3.962, 4.384, 22.874], [9.436, 3.11, 20.08], [7.418, 8.733, 15.444], [5.655, 5.052, 19.984], [2.21, 8.216, 20.144], [0.555, 1.778, 20.478], [2.252, 4.16, 18.498], [10.412, 2.442, 18.195], [5.712, 6.97, 23.976], [2.211, 1.721, 23.978], [0.46, 8.266, 24.353], [5.609, 8.716, 19.999], [0.517, 5.216, 17.057], [7.508, 9.493, 20.718], [9.211, 0.245, 22.588], [0.982, 0.741, 18.855], [5.71, 8.218, 22.391], [5.89, 2.74, 14.386], [8.061, 1.616, 20.151], [5.712, 5.496, 22.585], [2.213, 1.533, 17.219], [7.459, 8.267, 24.35], [7.164, 3.998, 20.714], [7.461, 3.018, 24.352], [4.924, 1.499, 13.198], [0.458, 3.017, 24.349], [0.461, 4.385, 22.875], [9.212, 6.97, 23.979], [9.212, 5.497, 22.588], [0.378, 6.806, 14.345], [4.196, 1.193, 17.98], [5.784, 4.459, 15.644], [8.292, 9.537, 14.415], [6.719, 7.761, 16.634], [5.119, 5.089, 17.934], [10.32, 5.665, 13.257], [3.223, 4.22, 15.867], [7.806, 2.457, 14.58], [0.355, 8.374, 15.345], [2.838, 6.388, 17.041], [2.709, 7.992, 12.96], [5.359, 2.081, 16.396], [1.941, 8.872, 15.667], [5.481, 2.878, 18.891], [10.468, 2.79, 15.311], [9.863, 9.513, 14.6], [6.457, 8.636, 18.027], [9.22, 9.224, 20.144], [5.438, 0.373, 19.452], [4.172, 5.469, 16.456], [9.185, 4.67, 14.04], [3.936, 4.372, 20.771], [1.208, 6.728, 19.115], [2.908, 1.508, 19.593], [6.083, 3.528, 17.203], [1.747, 5.63, 18.091]]}, "run_times": ["melt and quench of 2 cells with the learned potential PET-MAD, 64 runs (169 atoms): 3,076 to 5,686 s each on 4 vCPUs (AMD EPYC, Intel Xeon).", "r²SCAN relaxation, 127 runs (169 atoms): 107 to 1,197 s each on 16 vCPUs (AMD EPYC, Intel Xeon).", "HSE06 single point, 4 runs (169 atoms): 589 to 665 s each on 16 vCPUs (AMD EPYC)."]}